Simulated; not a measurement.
{"material": "amorphous SiO₂/largely crystalline HfO₂ with an oxide layer of 75% Sc and 25% Ag", "family": "dipole layers between amorphous silica and largely crystalline hafnia", "design": {"dopant": "Sc", "codopant": "Ag", "share": 25}, "added_cations_1e14_per_cm2": {"Ag": 1.81, "Sc": 5.44}, "method": "Learned potentials made this structure. NEP89 quenched the two films, and PET-MAD relaxed them, and then, with every mass set to 25 u, melted the middle of the stack at 5000 K, held it at 3200 K for 4.5 ps, cooled it to 1400 K in 9 ps and then to 100 K, and relaxed it. r²SCAN at 500 eV (PAW, Γ point, dipole correction) then relaxed it for up to 12 steps, towards 0.12 eV/Å. Atoms tagged 0 stayed where the potentials put them, and those tagged 2 moved as one body. The undoped stacks' and crystalline oxides' values were calculated beforehand in the DFT code, with the same PAW files. A threshold shift is the vacuum step of a blank, which is the same stack with a layer of HfO₂, less this stack's.", "check_against_measurements": "This method missed its check: for six elements, differences between mean shifts were 0.32 V off, where 0.25 was allowed and predicting no change gives 0.44. That supports a large change's direction, and not its size. The other quantities are unchecked. No measured shift was compared for Ag. Measured with Sc alone, in other stacks: −0.05 V for a whole film of its oxide, with fixed charge taken out (Adachi et al., ECS Transactions 11(4), 157, 2007).", "limits": "There is no silicon channel, gate metal or fixed charge, and the layer was put at the interface by hand. The potentials have no explicit long-range electrostatics. PET-MAD's energies favour large dipoles more than r²SCAN's do, so it probably exaggerates differences between layers. The slab's free faces can set its gap. The melt's height is fixed by an assumed volume for each oxide, which the added thickness mostly repeats.", "note": "This is one small glass. Its step scatters from glass to glass by 0.6 to 1.2 V, depending on the layer, so only the mean of many is a prediction. A state's shares are as the DFT code divides it among the atoms, and another division would give other shares.", "zero_of_the_shifts": "The blank only adds HfO₂ to HfO₂, which should shift nothing, yet its vacuum step lies 0.26 ± 0.05 V from that of the stack with no layer, for an unknown cause. So the zero of these shifts is unsure by about that much, and those from the blank were mostly more negative than the measured ones.", "threshold_shift_of_all_cells_V": {"mean": -0.388, "standard_error": 0.074, "cells": 125, "mean_from_the_stack_with_no_layer": -0.122}, "r2SCAN": {"vacuum_step_hafnia_less_silica_eV": -1.692, "slab_gap_eV": 3.399, "highest_filled_state_shares": {"O": 0.36, "Si": 0.01, "Hf": 0.01, "Sc": 0.02, "Ag": 0.6}, "lowest_empty_state_shares": {"O": 0.25, "Si": 0.01, "Hf": 0.12, "Sc": 0.62, "Ag": 0.0}, "threshold_shift_V": 0.017, "largest_force_left_eV_per_angstrom": 0.113, "dopants": {"Ag": {"effective_coordination_number": 3.43, "oxygen_bond_angstrom": 2.38, "share_of_its_oxygens_on_Si": 0.88, "share_of_its_oxygens_on_Hf": 0.12}, "Sc": {"effective_coordination_number": 4.78, "oxygen_bond_angstrom": 2.082, "share_of_its_oxygens_on_Si": 0.56, "share_of_its_oxygens_on_Hf": 0.6}}, "Si_O_Si_bridges": 39, "oxygens_on_one_Si": 18, "O_O_bonds": 0}, "structure_from_the_learned_potentials": {"cell_angstrom": [10.5, 10.5, 29.0], "elements": "O O O Si O O O Si Si Si O O O O Si O O O O O O O O O O Si Si O O O Si Si O Si O O Si O O O Si Si Si O Si O O Si O O O O O O O O Si O Si O O Si Si O Si O Si Si O Si O O O Hf O O Hf O O Hf O O O Hf O O Hf Hf Hf O O Hf Hf O O O Hf Hf O O O O O O O Hf O Hf Hf Hf O O O O O O O Hf O O Hf O O Hf O Hf O O O Hf Hf O Hf O O O O O O O O Hf Hf O O Sc Sc Ag Sc O O O O O Sc Sc Sc O O Ag O O", "tags": "100111011010110110000010100110101110001000001010011100100010110000110111221221111112122221112211212222122111121212221111221121111111212112222121111111111111111111", "positions_angstrom": [[7.826, 9.663, 12.216], [8.244, 7.063, 5.255], [1.873, 1.411, 7.074], [0.925, 2.659, 13.91], [10.055, 2.271, 13.238], [2.438, 6.482, 10.34], [1.326, 9.439, 7.344], [7.283, 6.214, 11.056], [10.06, 2.678, 9.712], [7.905, 9.722, 8.551], [4.758, 6.929, 15.271], [9.821, 8.393, 6.534], [8.58, 6.621, 11.94], [1.964, 3.329, 12.816], [4.308, 3.884, 6.464], [0.633, 10.006, 12.187], [5.898, 3.163, 10.025], [9.495, 9.501, 8.88], [7.973, 9.884, 5.34], [5.726, 4.216, 5.74], [7.394, 2.097, 5.608], [3.8, 10.243, 7.569], [1.541, 1.345, 14.687], [7.485, 3.846, 7.657], [7.5, 5.932, 9.468], [7.238, 3.66, 6.044], [0.405, 1.994, 6.824], [9.55, 1.418, 10.502], [7.469, 2.09, 11.97], [1.698, 5.361, 7.81], [4.624, 7.831, 13.891], [2.68, 9.256, 8.191], [0.96, 3.201, 10.385], [1.956, 10.143, 11.223], [9.233, 4.099, 9.613], [7.784, 0.582, 7.67], [1.443, 4.853, 6.28], [3.001, 4.612, 5.769], [3.434, 3.699, 10.65], [8.394, 4.509, 5.266], [8.338, 4.94, 8.515], [3.43, 1.327, 7.464], [1.965, 6.646, 8.75], [0.536, 7.417, 8.807], [6.555, 9.216, 11.244], [4.382, 4.26, 8.068], [6.837, 0.627, 17.094], [0.031, 8.687, 7.936], [7.431, 8.528, 7.512], [2.107, 9.843, 9.621], [2.881, 8.89, 11.724], [6.365, 7.575, 11.117], [0.649, 3.451, 6.187], [0.347, 5.81, 5.477], [6.919, 9.755, 9.766], [4.195, 2.248, 6.377], [9.213, 5.822, 5.792], [9.158, 5.789, 7.419], [6.378, 3.24, 11.598], [9.852, 1.128, 5.944], [3.504, 8.945, 14.425], [2.248, 2.785, 11.287], [8.248, 0.815, 6.116], [3.086, 7.684, 8.131], [8.273, 8.459, 6.097], [10.147, 2.132, 8.219], [2.601, 7.291, 11.783], [4.421, 3.306, 9.405], [3.798, 1.894, 8.936], [6.363, 1.37, 15.73], [1.235, 7.123, 12.639], [6.675, 4.858, 11.769], [9.186, 1.048, 21.469], [5.263, 9.885, 22.17], [5.059, 0.748, 14.877], [3.989, 2.742, 23.367], [5.462, 6.206, 21.857], [7.752, 6.458, 14.925], [9.563, 7.806, 20.948], [2.47, 4.173, 19.703], [0.737, 3.69, 15.204], [1.563, 6.872, 15.366], [9.491, 9.005, 14.469], [2.882, 7.768, 23.114], [5.896, 5.064, 17.477], [1.094, 4.418, 21.674], [5.356, 2.672, 21.827], [7.816, 1.006, 23.005], [0.425, 6.415, 21.657], [7.26, 9.356, 19.372], [4.976, 6.239, 19.829], [3.174, 0.825, 19.416], [2.642, 4.421, 22.976], [3.443, 9.723, 23.562], [9.066, 3.922, 21.239], [7.325, 6.82, 20.788], [0.024, 2.617, 21.934], [0.838, 2.181, 16.815], [6.062, 8.154, 22.659], [6.911, 5.993, 23.354], [3.849, 4.326, 21.331], [6.377, 4.391, 21.45], [4.117, 2.811, 19.006], [8.776, 9.527, 22.967], [1.188, 8.363, 22.204], [1.743, 5.144, 16.339], [6.093, 8.367, 13.638], [0.902, 9.437, 17.963], [6.56, 6.713, 16.369], [8.037, 7.627, 22.528], [1.758, 9.54, 16.023], [9.185, 2.676, 23.486], [5.216, 2.724, 12.619], [1.511, 2.751, 23.539], [1.613, 6.177, 23.418], [1.166, 0.76, 21.998], [4.6, 7.949, 17.768], [8.628, 8.113, 19.09], [1.921, 7.649, 17.9], [7.829, 6.547, 18.115], [10.274, 9.856, 21.405], [3.916, 7.796, 21.455], [10.05, 9.718, 19.476], [4.438, 3.709, 17.075], [6.2, 0.063, 23.745], [3.198, 0.504, 15.616], [4.763, 9.863, 19.861], [1.822, 2.38, 20.227], [9.593, 8.626, 17.312], [3.352, 7.619, 19.431], [5.746, 9.641, 18.096], [0.879, 3.871, 17.866], [7.948, 4.319, 22.852], [3.083, 5.121, 17.972], [6.48, 0.944, 21.44], [3.419, 4.616, 15.553], [4.021, 0.142, 17.468], [6.71, 2.758, 23.335], [9.341, 6.052, 22.864], [3.866, 0.946, 21.491], [4.067, 6.034, 23.376], [8.58, 9.964, 16.055], [2.742, 1.142, 23.138], [1.921, 6.248, 20.189], [5.951, 2.868, 16.028], [3.108, 7.88, 16.251], [9.239, 0.769, 12.238], [10.468, 5.352, 11.687], [6.686, 5.433, 19.304], [6.972, 8.686, 16.595], [5.319, 10.121, 11.712], [2.939, 2.289, 16.517], [9.845, 0.843, 16.681], [2.247, 9.443, 19.626], [6.078, 0.876, 12.972], [0.962, 8.571, 14.032], [8.03, 7.802, 13.502], [2.49, 1.186, 11.409], [3.914, 6.86, 12.718], [4.251, 4.539, 13.49], [1.543, 0.863, 18.14], [7.539, 0.849, 14.695]]}, "structure_after_r2SCAN": {"cell_angstrom": [10.5, 10.5, 29.0], "elements": "O O O Si O O O Si Si Si O O O O Si O O O O O O O O O O Si Si O O O Si Si O Si O O Si O O O Si Si Si O Si O O Si O O O O O O O O Si O Si O O Si Si O Si O Si Si O Si O O O Hf O O Hf O O Hf O O O Hf O O Hf Hf Hf O O Hf Hf O O O Hf Hf O O O O O O O Hf O Hf Hf Hf O O O O O O O Hf O O Hf O O Hf O Hf O O O Hf Hf O Hf O O O O O O O O Hf Hf O O Sc Sc Ag Sc O O O O O Sc Sc Sc O O Ag O O", "tags": "100111011010110110000010100110101110001000001010011100100010110000110111221221111112122221112211212222122111121212221111221121111111212112222121111111111111111111", "positions_angstrom": [[7.752, 9.615, 12.239], [8.244, 7.063, 5.255], [1.873, 1.411, 7.074], [0.831, 2.596, 13.866], [9.976, 2.239, 13.154], [2.419, 6.47, 10.341], [1.326, 9.439, 7.344], [7.286, 6.158, 11.074], [10.024, 2.669, 9.707], [7.905, 9.722, 8.551], [4.617, 6.905, 15.288], [9.821, 8.393, 6.534], [8.574, 6.561, 11.967], [1.905, 3.292, 12.825], [4.308, 3.884, 6.464], [0.564, 9.985, 12.136], [5.865, 3.147, 10.04], [9.495, 9.501, 8.88], [7.973, 9.884, 5.34], [5.726, 4.216, 5.74], [7.394, 2.097, 5.608], [3.8, 10.243, 7.569], [1.412, 1.256, 14.616], [7.485, 3.846, 7.657], [7.49, 5.922, 9.479], [7.238, 3.66, 6.044], [0.405, 1.994, 6.824], [9.427, 1.423, 10.458], [7.374, 2.002, 11.987], [1.698, 5.361, 7.81], [4.508, 7.822, 13.918], [2.68, 9.256, 8.191], [0.925, 3.143, 10.398], [1.916, 10.123, 11.215], [9.238, 4.11, 9.608], [7.784, 0.582, 7.67], [1.443, 4.853, 6.28], [3.001, 4.612, 5.769], [3.391, 3.685, 10.649], [8.394, 4.509, 5.266], [8.338, 4.94, 8.515], [3.43, 1.327, 7.464], [1.965, 6.646, 8.75], [0.536, 7.417, 8.807], [6.513, 9.177, 11.235], [4.382, 4.26, 8.068], [6.642, 0.563, 17.106], [0.031, 8.687, 7.936], [7.431, 8.528, 7.512], [2.096, 9.848, 9.614], [2.841, 8.876, 11.716], [6.366, 7.525, 11.204], [0.649, 3.451, 6.187], [0.347, 5.81, 5.477], [6.927, 9.693, 9.77], [4.195, 2.248, 6.377], [9.213, 5.822, 5.792], [9.158, 5.789, 7.419], [6.328, 3.196, 11.618], [9.852, 1.128, 5.944], [3.334, 8.889, 14.439], [2.219, 2.756, 11.297], [8.248, 0.815, 6.116], [3.086, 7.684, 8.131], [8.273, 8.459, 6.097], [10.147, 2.132, 8.219], [2.56, 7.282, 11.786], [4.397, 3.308, 9.411], [3.798, 1.894, 8.936], [6.162, 1.319, 15.752], [1.191, 7.116, 12.631], [6.676, 4.803, 11.781], [8.896, 1.023, 21.467], [4.973, 9.859, 22.168], [4.871, 0.702, 14.876], [3.699, 2.717, 23.366], [5.172, 6.18, 21.855], [7.586, 6.422, 14.932], [9.269, 7.791, 20.958], [2.199, 4.135, 19.701], [0.577, 3.606, 15.163], [1.33, 6.836, 15.349], [9.331, 8.939, 14.471], [2.592, 7.742, 23.112], [5.64, 5.039, 17.486], [0.804, 4.393, 21.672], [5.066, 2.646, 21.825], [7.526, 0.98, 23.003], [0.135, 6.389, 21.655], [7.025, 9.302, 19.416], [4.696, 6.192, 19.823], [2.939, 0.795, 19.416], [2.352, 4.396, 22.975], [3.153, 9.697, 23.56], [8.768, 3.892, 21.236], [7.041, 6.772, 20.795], [-0.266, 2.591, 21.932], [0.608, 2.14, 16.801], [5.772, 8.128, 22.657], [6.621, 5.967, 23.353], [3.558, 4.3, 21.33], [6.087, 4.365, 21.448], [3.859, 2.801, 19.018], [8.486, 9.501, 22.966], [0.898, 8.337, 22.202], [1.481, 5.1, 16.309], [5.963, 8.423, 13.709], [0.673, 9.409, 17.944], [6.4, 6.653, 16.383], [7.747, 7.601, 22.527], [1.6, 9.478, 16.025], [8.895, 2.65, 23.485], [5.149, 2.705, 12.633], [1.221, 2.726, 23.537], [1.323, 6.151, 23.416], [0.876, 0.734, 21.997], [4.344, 7.951, 17.788], [8.387, 8.073, 19.084], [1.679, 7.61, 17.886], [7.622, 6.464, 18.142], [9.984, 9.83, 21.404], [3.626, 7.77, 21.454], [9.824, 9.681, 19.47], [4.183, 3.686, 17.077], [5.91, 0.037, 23.743], [3.018, 0.467, 15.64], [4.534, 9.853, 19.888], [1.541, 2.343, 20.219], [9.37, 8.566, 17.315], [3.082, 7.572, 19.426], [5.521, 9.609, 18.128], [0.584, 3.812, 17.837], [7.658, 4.293, 22.85], [2.79, 5.071, 17.965], [6.189, 0.918, 21.439], [3.2, 4.656, 15.561], [3.853, 0.181, 17.494], [6.42, 2.732, 23.333], [9.051, 6.026, 22.863], [3.576, 0.92, 21.489], [3.777, 6.008, 23.374], [8.381, 9.874, 16.043], [2.452, 1.116, 23.136], [1.636, 6.217, 20.194], [5.723, 2.807, 16.078], [2.915, 7.8, 16.246], [9.164, 0.726, 12.182], [10.479, 5.317, 11.687], [6.427, 5.384, 19.324], [6.772, 8.618, 16.665], [5.265, 10.079, 11.662], [2.704, 2.282, 16.491], [9.677, 0.72, 16.66], [2.017, 9.421, 19.6], [5.964, 0.813, 12.985], [0.833, 8.528, 14.051], [7.886, 7.754, 13.479], [2.468, 1.159, 11.425], [3.862, 6.844, 12.725], [4.185, 4.466, 13.581], [1.354, 0.828, 18.094], [7.35, 0.821, 14.72]]}, "run_times": ["melt and quench of 2 cells with the learned potential PET-MAD, 64 runs (162 atoms): 1,986 to 4,595 s each on 4 vCPUs (AMD EPYC, Intel Xeon).", "r²SCAN relaxation, 125 runs (162 atoms): 136 to 668 s each on 16 vCPUs (AMD EPYC, Intel Xeon).", "HSE06 single point, 4 runs (162 atoms): 524 to 683 s each on 16 vCPUs (AMD EPYC)."]}